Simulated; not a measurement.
{"formula": "MnRuIr4", "space_group": "Pmmm", "property": "relaxed structure and formation energy", "method": {"name": "r²SCAN", "program": "dft", "known_error": "On magnetic metals in our tests, it missed measured formation enthalpies by 0.08 eV per atom and volumes by 2% on average. Its competing phases and elements may have used any of our builds. Put on one zero, their energies agreed within 0.13 meV per atom in nine of ten, but about one magnetic run in fifty ended in another state."}, "notes": ["A learned potential took the relaxation's first steps, and DFT finished it. No distortion of lower symmetry was looked for, except any that an order of spins or orbitals brings, so the crystal may be unstable against one.", "The values with spin–orbit coupling rest on a further run, with no atom moved and the spins started along c. All the others leave it out.", "The hull is built from a list of measured and predicted phases of these elements, in the same method. Most of those were relaxed by a learned potential and then loosely by DFT, which in a few left the potential's cell as it was.", "In our tests the cohesive energies of 22 transition metals missed by 0.4 eV per atom on average, and a compound carries its elements' errors in proportion.", "The states at the Fermi level are averaged over about 0.1 eV.", "A label such as Ir1 counts that element's sites, in the structure's order.", "The formation energy is relative to antiferromagnetic δ-Mn (lower in r²SCAN than its usual form), hcp Ru and fcc Ir.", "Our list of phases has no other structure of this formula, so none was compared.", "r²SCAN can give a metal moments that are too large, or that the real one lacks, and can choose the wrong order."], "structure": {"cell": {"a": 2.707, "b": 3.799, "c": 8.108}, "sites": [["Mn", "1a", 0, 0, 0], ["Ru", "1h", 0.5, 0.5, 0.5], ["Ir", "2q", 0, 0, 0.3346], ["Ir", "2t", 0.5, 0.5, 0.1638]], "relaxed_in": "r²SCAN", "before_relaxation": {"source": "a calculated one from the Alexandria database", "space_group": "Pmmm", "cell": {"a": 2.722, "b": 3.813, "c": 8.135}, "sites": [["Mn", "1a", 0, 0, 0], ["Ru", "1h", 0.5, 0.5, 0.5], ["Ir", "2q", 0, 0, 0.331], ["Ir", "2t", 0.5, 0.5, 0.1626]]}}, "values": {"formation_energy_eV_per_atom": -0.134, "energy_above_hull_meV_per_atom": 52, "cohesive_energy_eV_per_atom": 6.47, "band_gap_eV": 0.0, "states_at_fermi_level_per_eV_per_atom": 0.89, "unenhanced_sommerfeld_coefficient_mJ_per_K2_per_mol_of_atoms": 2.11, "density_g_per_cm3": 18.41, "volume_Å3_per_atom": 13.9, "magnetic_order": "antiferromagnetic", "kind_of_order_is_decided_in_this_method": true, "net_moment_μB_per_formula_unit": 0.0, "formation_energy_with_spin_orbit_eV_per_atom": -0.143, "band_gap_with_spin_orbit_eV": 0.0, "states_at_fermi_level_with_spin_orbit_per_eV_per_atom": 0.86, "dimensions_of_bonding": 3, "is_polar": false, "nearest_neighbours_Å": {"Ir–Ir": 2.66, "Mn–Ir": 2.68, "Ru–Ir": 2.69}, "neighbours": {"Mn": "10 Ir (8 at 2.68 and 2 at 2.71 Å) and 2 Mn at 2.71 Å [cuboctahedron]", "Ru": "10 Ir (8 at 2.69 and 2 at 2.73 Å) and 2 Ru at 2.71 Å [cuboctahedron]", "Ir1": "7 Ir (1 at 2.68 and 6 at 2.71 Å), 4 Ru at 2.69 Å and 1 Mn at 2.71 Å [cuboctahedron]", "Ir2": "7 Ir (1 at 2.66 and 6 at 2.71 Å), 4 Mn at 2.68 Å and 1 Ru at 2.73 Å [cuboctahedron]"}, "lowest_mixture_of_other_formulas": [{"formula": "MnIr7", "space_group": "Fm-3m", "share_of_atoms": 0.444, "formation_energy_eV_per_atom": -0.144, "structure_is_from": "Alexandria"}, {"formula": "RuIr", "space_group": "Pmma", "share_of_atoms": 0.333, "formation_energy_eV_per_atom": -0.052, "structure_is_from": "our own calculations"}, {"formula": "MnIr", "space_group": "P4/mmm", "share_of_atoms": 0.222, "formation_energy_eV_per_atom": -0.471, "structure_is_by_analogy": true}], "energy_above_that_mixture_meV_per_atom": 52}, "run_times": {"relaxation_and_ground_state": ["The learned potential PET-OMat, first guess at the structure, which DFT may not use (6 atoms): 15 s on 4 vCPUs (AMD EPYC).", "r²SCAN single point, 8 runs (spin-polarised): from 13 s (6 atoms, 96 k-points) to 47 s (6 atoms, 1,050 k-points) on 4 vCPUs (Intel Xeon), summing to 3.5 min.", "r²SCAN single point, 12 runs (spin-polarised): from 5 s (12 atoms, 288 k-points, light settings) to 51 s (24 atoms, 280 k-points) on 16 vCPUs, summing to 4.2 min.", "r²SCAN relaxation, 5 runs (spin-polarised, 5 steps): from 12 s (6 atoms, 420 k-points) to 44 s (24 atoms, 120 k-points) on 16 vCPUs, summing to 1.8 min.", "r²SCAN single point with band energies (12 atoms, 560 k-points, bands at 220 k-points, spin-polarised): 60 s on 16 vCPUs (Intel Xeon).", "r²SCAN single point with density of states (12 atoms, 140 k-points, 1,120-point k-mesh for the density of states, spin-polarised): 55 s on 16 vCPUs (Intel Xeon).", "r²SCAN+SOC single point with density of states (12 atoms, 140 k-points, 1,120-point k-mesh for the density of states): 42 s on 16 vCPUs (AMD EPYC).", "Together these used 2.6 vCPU-hours."]}}